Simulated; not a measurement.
{"formula": "Sc3RhPt3", "space_group": "R-3", "property": "relaxed structure and formation energy", "method": {"name": "r²SCAN", "program": "our DFT code", "known_error": "On alloys and other crystals with few anions or none in our tests, it missed measured formation enthalpies by 0.05 eV per atom and volumes by 1.5% on average. Its competing phases and elements may have used any of our builds. Put on one zero, their energies agreed within 0.13 meV per atom in nine of ten, but about one magnetic run in fifty ended in another state."}, "notes": ["A learned potential took the relaxation's first steps, and DFT finished it. No distortion of lower symmetry was looked for, except any that an order of spins or orbitals brings, so the crystal may be unstable against one.", "The values with spin–orbit coupling rest on a further run, with no atom moved. All the others leave it out. In our tests on six compounds, our DFT code and VASP differed by 0.01 eV per atom on average in the coupling's effect on the formation energy.", "The hull is built from a list of measured and predicted phases of these elements, in the same method. Most of those were relaxed by a learned potential and then loosely by DFT, which in a few left the potential's cell as it was.", "In our tests the cohesive energies of 22 transition metals missed by 0.4 eV per atom on average, and a compound carries its elements' errors in proportion.", "The states at the Fermi level are averaged over about 0.1 eV.", "A label such as Rh1 counts that element's sites, in the structure's order.", "The formation energy is relative to hcp Sc (ferromagnetic in r²SCAN, unlike the real metal; the moments lower that metal by about 40 meV per Sc atom), fcc Rh and fcc Pt.", "Our list of phases has no other structure of this formula, so none was compared."], "values": {"formation_energy_eV_per_atom": -1.19, "energy_above_hull_meV_per_atom": 16, "cohesive_energy_eV_per_atom": 6.13, "band_gap_eV": 0.0, "states_at_fermi_level_per_eV_per_atom": 0.47, "unenhanced_sommerfeld_coefficient_mJ_per_K2_per_mol_of_atoms": 1.11, "density_g_per_cm3": 11.39, "volume_Å3_per_atom": 17.14, "magnetic_order": "none", "formation_energy_with_spin_orbit_eV_per_atom": -1.16, "band_gap_with_spin_orbit_eV": 0.0, "states_at_fermi_level_with_spin_orbit_per_eV_per_atom": 0.5, "dimensions_of_bonding": 3, "is_polar": false, "nearest_neighbours_Å": {"Sc–Pt": 2.68, "Sc–Rh": 2.71, "Rh–Rh": 2.78}, "neighbours": {"Sc": "7 Pt at 2.68 to 3.20 Å, 2 Rh at 2.71 and 2.82 Å and 5 Sc (1 at 3.26, 2 at 3.50 and 2 at 3.59 Å)", "Rh1": "6 Sc at 2.71 Å and 2 Rh at 2.78 Å", "Rh2": "2 Rh at 2.78 Å, 6 Sc at 2.82 Å and 6 Pt at 3.14 Å", "Pt": "7 Sc at 2.68 to 3.20 Å, 3 Pt (2 at 2.91 and 1 at 2.92 Å) and 1 Rh at 3.14 Å"}, "lowest_mixture_of_other_formulas": [{"formula": "ScPt2", "space_group": "I4_1/amd", "share_of_atoms": 0.429, "formation_energy_eV_per_atom": -1.218, "structure_is_from": "Alexandria"}, {"formula": "ScPt", "space_group": "Cmcm", "share_of_atoms": 0.286, "formation_energy_eV_per_atom": -1.32, "structure_is_from": "OQMD"}, {"formula": "ScRh", "space_group": "Pm-3m", "share_of_atoms": 0.286, "formation_energy_eV_per_atom": -1.075, "structure_is_from": "the Materials Project"}], "energy_above_that_mixture_meV_per_atom": 16}, "structure": {"cell": {"a": 12.232, "c": 5.555}, "sites": [["Sc", "18f", 0.0389, 0.2116, 0.2308], ["Rh", "3a", 0, 0, 0], ["Rh", "3b", 0, 0, 0.5], ["Pt", "18f", 0.0444, 0.2566, 0.7164]], "relaxed_in": "r²SCAN", "before_relaxation": {"source": "a calculated one, made by putting other elements into a structure from the Materials Project or the Crystallography Open Database and relaxing it with the learned potential PET-OMat", "space_group": "R-3", "cell": {"a": 12.294, "c": 5.598}, "sites": [["Sc", "18f", 0.0414, 0.2128, 0.2249], ["Rh", "3a", 0, 0, 0], ["Rh", "3b", 0, 0, 0.5], ["Pt", "18f", 0.0484, 0.2593, 0.7081]]}}, "notes_on_the_results": {"notes": ["The ScPt in the mixture lies 15 meV per atom below a measured form, which is in space group Pm-3m (COD 1523662).", "No lower state came from starting with parallel spins."]}, "run_times": {"relaxation_and_ground_state": ["The learned potential PET-MAD, first guess at the structure, which DFT may not use (14 atoms): 11 s on 4 vCPUs (AMD EPYC).", "Our DFT code, r²SCAN single point, 2 runs (14 atoms): 15 s (54 k-points, spin-polarised) and 15 s (135 k-points, light settings) on 4 vCPUs (AMD EPYC).", "Our DFT code, r²SCAN single point, 3 runs (14 atoms): from 8 s (135 k-points, spin-polarised, light settings) to 14 s (490 k-points) on 16 vCPUs (AMD EPYC), summing to 31 s.", "Our DFT code, r²SCAN relaxation (14 atoms, 175 k-points, 5 steps): 19 s on 16 vCPUs (AMD EPYC).", "Our DFT code, r²SCAN single point with band energies (14 atoms, 200 k-points, bands at 192 k-points): 19 s on 16 vCPUs (AMD EPYC).", "Our DFT code, r²SCAN single point with density of states (14 atoms, 112 k-points, 896-point k-mesh for the density of states): 14 s on 16 vCPUs (AMD EPYC).", "Our DFT code, r²SCAN+SOC single point with density of states (14 atoms, 112 k-points, 896-point k-mesh for the density of states): 41 s on 16 vCPUs (AMD EPYC).", "Together these used 36 vCPU-minutes."]}}